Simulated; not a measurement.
{"property": "hyperfine couplings of a paramagnetic defect, as ESR and ENDOR would see them", "host": "silicon", "formula": "Si", "defect": "Te on a site of Si next to an interstitial F", "symbol": "Te_Si–F_i", "charge": 0, "spin_S": "1/2", "method": "Every coupling is calculated by DFT, and not measured, in the plane-wave PAW program VASP 6.6.1 (a patched build), with the tensors as in Szász, Hornos, Marsman and Gali (Phys. Rev. B 88, 075202). Each is under its method's name: the screened hybrid HSE06; DD-PBE0, an unscreened hybrid with a share of 1/ε∞ = 0.089 of exact exchange (with ε∞ from HSE06 in our DFT code); the meta-GGA r²SCAN; or the GGA PBEsol. With less exact exchange a trapped carrier tends to spread further. The cell has 216 sites, on r²SCAN's lattice from our DFT code, with the Γ point alone, a cutoff of 400 eV and the PAW files F, Si_GW and Te_GW. The starting structure and the spin came from an earlier search over sites, shapes and spins, in r²SCAN and HSE06 in our DFT code. HSE06 relaxed it at that spin, aiming at forces under 0.05 eV/Å. Each method was then made self-consistent at that one structure and spin, from HSE06's orbitals. To show the one k-point's error, which is probably smaller in the hybrids, PBEsol was also run on a 2×2×2 Monkhorst–Pack mesh. The contact term includes VASP's perturbative term for the core's polarisation at F, which VASP finds with a GGA's potential in every method. It leaves out the frozen core's polarisation at Si and Te. The calculation is scalar-relativistic, with no spin–orbit coupling, and so has no g shift and no orbital term. It has no vibrations either. Nuclear spins, moments and abundances are from EasySpin's table, after Stone (IAEA INDC(NDS)-0658 and 0650).", "lab_check": "For nuclei other than transition-metal guests' own, the method passed its check against 73 measured couplings of 45 centres: HSE06's median error in a coupling's size was 7%, with 65 within 30%. DD-PBE0's was 7%, r²SCAN's 10% and PBEsol's 19%. HSE06's median error in 16 measured quadrupole couplings' sizes was 8%, and 58 of 71 centres had the point group of their source's model. Signs weren't checked, and many of the measured values were read from abstracts or from others' tables. Another 8 measured centres have no finished calculation.", "known_error": "In tests in HSE06 on a few centres, the largest coupling of the atom with the most spin changed by up to 7% in a cell twice as large (5 centres, in SiC, AlN, Si₃N₄ and HfO₂), by up to 3% with a higher cutoff and finer grids (9 centres), and by under 1% when relaxed further (10). In the first two of those tests, weaker couplings changed by up to 11% and 6%. All of those were at the Γ point. For five more centres in smaller cells of InGaZnO₄, In₂O₃ and ZnO, three of them at a mean-value point, the higher cutoff and finer grids changed none by over 4%. In narrower gaps the spin reaches further, and the errors are larger: for Se⁺ in Si, in PBEsol, 512 sites on a mesh changed the nearest Si's coupling by about 20%, and a weaker one by over a factor of two. Each PAW file was tested on a few small radicals or free ions, against all-electron X2C in PySCF in the same functional, with the coupling's operator by our own code. Each isotope below has VASP's error in a for the worst test with s-like spin, and for the worst with pure p or d spin, whose a comes from polarisation alone, where there was such a test. Those errors are percentages of the all-electron HSE06 value, and a positive one lies on the side away from zero. With p or d spin, much of r²SCAN's and PBEsol's difference from HSE06 in a is this error in the core's treatment, so b and the atoms' spins compare the functionals more fairly. The field gradients weren't tested in that way. Quadrupole couplings of B, Zn, Ga, Ge and In may be somewhat off. Searching 61 defects again, with three times the random moves, found a lower state at 7 of their 183 stable charges (4%).", "definitions": "Couplings are for H = S·A·I, with the state's whole spin S, and include the sign of the isotope's magnetic moment. The isotropic part a is the contact term. The axial part b is half of the dipolar principal value of largest size, so an axial tensor has a + 2b along its axis and a − b across it. At g = 2, 28.0 MHz splits a line by 1 mT. Vzz is the electric field gradient's principal value of largest size, and η is |Vxx − Vyy|/|Vzz|. In the methods other than HSE06, b and Vzz are from the principal values whose axes lie nearest to HSE06's. An atom's spin is the net spin, in electrons, of all the space that is nearer to it than to any other atom, so a vacancy's is shared among its neighbours. The parts by angular momentum are those within its PAW sphere, which misses much of a diffuse orbital and can take in some of a neighbour's. Places are in Å from the defect's middle. They and the axes are in the Cartesian frame of the primitive cell below. A small v is a vacancy.", "notes": ["In HSE06 30% of the net spin lies on the half of the cell's atoms that are furthest from the defect and from its main spins, so the cell is too small for this state, and its couplings would be quite different in a real crystal.", "In PBEsol on the mesh a level is partly filled, or a filled one lies above an empty one, so there the state isn't a gapped ground state at this spin.", "In PBEsol the largest coupling of the atom with the most spin differs between the one k-point and the mesh by 30% of the larger, so the other methods' values may be rough too."], "structure_in_HSE06": {"in_words": "One F lies between the sites, with 1 Si at 1.72 Å. One Te lies on a 4-fold site of Si, with 4 Si at 2.61 to 2.90 Å. Those two atoms are 4.61 Å apart.", "atoms_as_element_x_y_z_spin": ["F -1.33 -1.33 1.33 0.00", "Te 1.33 1.33 -1.33 0.03", "Si -0.34 -0.34 0.34 0.01", "Si -2.79 -2.79 0.00 0.00", "Si 0.01 -2.79 2.79 0.00", "Si -2.79 0.00 2.79 0.00", "Si 2.84 -0.16 -2.84 0.06", "Si 2.85 2.84 0.17 0.06", "Si -0.16 2.84 -2.85 0.06", "Si -1.44 -1.44 -1.44 0.00", "Si -1.44 1.44 1.44 0.00", "Si 1.44 -1.44 1.44 0.00", "Si -1.38 -4.13 1.39 0.00", "Si -4.13 -1.38 1.39 0.00", "Si -1.38 -1.38 4.13 0.00"]}, "spin_on_all_atoms_by_element": {"HSE06": {"F": 0.0, "Si": 0.97, "Te": 0.03}, "DD-PBE0": {"F": 0.0, "Si": 0.96, "Te": 0.03}, "r²SCAN": {"F": 0.0, "Si": 0.97, "Te": 0.03}, "PBEsol": {"F": 0.0, "Si": 0.97, "Te": 0.03}, "PBEsol on the mesh": {"F": 0.0, "Si": 0.97, "Te": 0.03}}, "isotopes": {"¹²⁵Te": {"I": "1/2", "γ/2π_MHz/T": -13.545, "natural_abundance_percent": 7.07, "tests_on_radicals": {"with s-like spin": {"all_electron_a_in_HSE06_MHz": -3150, "VASP's_error_percent": {"HSE06": -4, "r²SCAN": -17, "PBEsol": 0}}, "with pure p spin": {"all_electron_a_in_HSE06_MHz": 307, "VASP's_error_percent": {"HSE06": 92, "r²SCAN": 212, "PBEsol": 50}}, "VASP's_error_in_b_in_HSE06_percent": 3}}, "¹⁹F": {"I": "1/2", "γ/2π_MHz/T": 40.078, "natural_abundance_percent": 100.0, "tests_on_radicals": {"with s-like spin": {"all_electron_a_in_HSE06_MHz": 999, "VASP's_error_percent": {"HSE06": -1, "r²SCAN": 7, "PBEsol": 0}}, "with pure p spin": {"all_electron_a_in_HSE06_MHz": 153, "VASP's_error_percent": {"HSE06": 32, "r²SCAN": 205, "PBEsol": 59}}, "VASP's_error_in_b_in_HSE06_percent": 1}}, "²⁹Si": {"I": "1/2", "γ/2π_MHz/T": -8.465, "natural_abundance_percent": 4.6832, "tests_on_radicals": {"with s-like spin": {"all_electron_a_in_HSE06_MHz": -416, "VASP's_error_percent": {"HSE06": 1, "r²SCAN": -5, "PBEsol": 2}}, "with pure p spin": {"all_electron_a_in_HSE06_MHz": -145, "VASP's_error_percent": {"HSE06": 3, "r²SCAN": -15, "PBEsol": 8}}, "VASP's_error_in_b_in_HSE06_percent": -1}}}, "about_the_shells": "No symmetry was imposed on the runs. The approximate point group has those of the crystal's operations that keep the nearby atoms within 0.07 Å (0.2 Å in a flexible network, if its bonds match), and the main spins and their couplings within 15%, in HSE06 or on a mesh if one was run. Spins and tensors are averaged over it, since the supercell and its k-point often have less symmetry than the defect. Where they split like nuclei by more than that, the group found is too low. A shell is the nuclei of one element that lie about as far from the defect's middle and whose principal values match within about 5% of the largest, by symmetry or by chance. Its values are their mean, and its place, neighbours and axis are those of one of them. Only the defect's own atoms, those with the most spin and the most strongly coupled are given, and none that lies nearly as close to the defect's image in the next cell. The values are for one frozen structure, whose spin can be gathered on fewer atoms than ESR finds. A real centre that hops or tunnels between like distortions shows their average, and one on another of the host's sites may differ.", "approximate_point_group": "C3v", "shells": [{"nucleus": "¹²⁵Te", "count": 1, "role": "the defect's own", "place_Å": "1.33 1.33 -1.33", "from_the_nearest_atom_with_the_most_spin_Å": 2.61, "neighbours": "4 Si at 2.61 to 2.90 Å", "spin_on_each_atom": {"HSE06": 0.032, "DD-PBE0": 0.033, "r²SCAN": 0.029, "PBEsol": 0.031, "PBEsol on the mesh": 0.028}, "spin_in_its_sphere_in_HSE06": {"s": 0.022, "p": 0.001, "d": 0.003}, "isotropic_a_MHz": {"HSE06": -1699, "DD-PBE0": -1554, "r²SCAN": -1574, "PBEsol": -1309, "PBEsol on the mesh": -893}, "axial_b_MHz": {"HSE06": -39.9, "DD-PBE0": -34.3, "r²SCAN": -42.1, "PBEsol": -25.9, "PBEsol on the mesh": -16.8}, "principal_values_in_HSE06_MHz": [-1779, -1659, -1659], "axis_of_b_in_HSE06": "0.58 0.58 -0.58"}, {"nucleus": "¹⁹F", "count": 1, "role": "the defect's own", "place_Å": "-1.33 -1.33 1.33", "from_the_nearest_atom_with_the_most_spin_Å": 6.02, "neighbours": "1 Si at 1.72 Å", "spin_on_each_atom": {"HSE06": 0.002, "DD-PBE0": 0.002, "r²SCAN": 0.002, "PBEsol": 0.002, "PBEsol on the mesh": 0.002}, "spin_in_its_sphere_in_HSE06": {"p": 0.001}, "isotropic_a_MHz": {"HSE06": 26.5, "DD-PBE0": 27.5, "r²SCAN": 23.5, "PBEsol": 29.5, "PBEsol on the mesh": 27.6}, "core's_part_of_a_in_HSE06_MHz": -0.35, "axial_b_MHz": {"HSE06": 1.65, "DD-PBE0": 1.76, "r²SCAN": 1.78, "PBEsol": 1.7, "PBEsol on the mesh": 1.19}, "principal_values_in_HSE06_MHz": [29.8, 24.9, 24.9], "axis_of_b_in_HSE06": "0.58 0.58 -0.58"}, {"nucleus": "²⁹Si", "count": 1, "caution": "Some of these results are doubtful; see the notes after them.", "place_Å": "-0.34 -0.34 0.34", "from_the_nearest_atom_with_the_most_spin_Å": 4.5, "neighbours": "1 F at 1.72 Å, 3 Si at 2.36 Å and 1 Te at 2.90 Å", "spin_on_each_atom": {"HSE06": 0.005, "DD-PBE0": 0.005, "r²SCAN": 0.005, "PBEsol": 0.006, "PBEsol on the mesh": 0.005}, "spin_in_its_sphere_in_HSE06": {"s": 0.003}, "isotropic_a_MHz": {"HSE06": -32.7, "DD-PBE0": -32.0, "r²SCAN": -32.2, "PBEsol": -32.1, "PBEsol on the mesh": -16.6}, "axial_b_MHz": {"HSE06": 0.07, "DD-PBE0": 0.04, "r²SCAN": 0.11, "PBEsol": 0.02, "PBEsol on the mesh": -0.05}, "principal_values_in_HSE06_MHz": [-32.7, -32.7, -32.5], "notes_on_the_results": {"caution": ["Between the one k-point and the mesh, PBEsol differs by over a third in this shell's largest hyperfine coupling, so every method is rough there."]}}, {"nucleus": "²⁹Si", "count": 3, "caution": "Some of these results are doubtful; see the notes after them.", "place_Å": "6.79 6.79 -1.34", "from_the_nearest_atom_with_the_most_spin_Å": 5.78, "neighbours": "4 Si at 2.35 to 2.36 Å", "spin_on_each_atom": {"HSE06": 0.004, "DD-PBE0": 0.004, "r²SCAN": 0.005, "PBEsol": 0.005, "PBEsol on the mesh": 0.005}, "spin_in_its_sphere_in_HSE06": {"s": 0.003}, "isotropic_a_MHz": {"HSE06": -24.0, "DD-PBE0": -23.9, "r²SCAN": -23.0, "PBEsol": -25.2, "PBEsol on the mesh": -16.9}, "axial_b_MHz": {"HSE06": -0.29, "DD-PBE0": -0.28, "r²SCAN": -0.35, "PBEsol": -0.25, "PBEsol on the mesh": -0.04}, "principal_values_in_HSE06_MHz": [-24.6, -23.8, -23.7], "axis_of_b_in_HSE06": "0.68 0.68 0.26", "notes_on_the_results": {"caution": ["Between the one k-point and the mesh, PBEsol differs by over a third in this shell's largest hyperfine coupling, so every method is rough there."]}}, {"nucleus": "²⁹Si", "count": 3, "place_Å": "1.34 6.79 -1.34", "from_the_nearest_atom_with_the_most_spin_Å": 4.49, "neighbours": "4 Si at 2.36 Å", "spin_on_each_atom": {"HSE06": 0.004, "DD-PBE0": 0.004, "r²SCAN": 0.004, "PBEsol": 0.005, "PBEsol on the mesh": 0.005}, "spin_in_its_sphere_in_HSE06": {"s": 0.003}, "isotropic_a_MHz": {"HSE06": -24.1, "DD-PBE0": -24.0, "r²SCAN": -23.5, "PBEsol": -25.7, "PBEsol on the mesh": -18.1}, "axial_b_MHz": {"HSE06": -0.03, "DD-PBE0": -0.01, "r²SCAN": -0.03, "PBEsol": 0.01, "PBEsol on the mesh": -0.02}, "principal_values_in_HSE06_MHz": [-24.1, -24.1, -24.0]}, {"nucleus": "²⁹Si", "count": 3, "role": "the one with the most spin in HSE06", "place_Å": "2.84 -0.16 -2.84", "neighbours": "3 Si at 2.34 Å and 1 Te at 2.61 Å", "spin_on_each_atom": {"HSE06": 0.064, "DD-PBE0": 0.06, "r²SCAN": 0.065, "PBEsol": 0.052, "PBEsol on the mesh": 0.041}, "spin_in_its_sphere_in_HSE06": {"s": 0.001, "p": 0.019, "d": 0.001}, "isotropic_a_MHz": {"HSE06": -7.64, "DD-PBE0": -5.84, "r²SCAN": -11.8, "PBEsol": -5.12, "PBEsol on the mesh": -14.3}, "axial_b_MHz": {"HSE06": -6.19, "DD-PBE0": -5.92, "r²SCAN": -6.57, "PBEsol": -5.01, "PBEsol on the mesh": -3.69}, "principal_values_in_HSE06_MHz": [-20.0, -1.55, -1.35], "axis_of_b_in_HSE06": "0.58 -0.57 -0.58"}, {"nucleus": "²⁹Si", "count": 6, "place_Å": "1.34 6.79 4.12", "from_the_nearest_atom_with_the_most_spin_Å": 5.79, "neighbours": "4 Si at 2.35 to 2.36 Å", "spin_on_each_atom": {"HSE06": 0.007, "DD-PBE0": 0.006, "r²SCAN": 0.007, "PBEsol": 0.006, "PBEsol on the mesh": 0.007}, "spin_in_its_sphere_in_HSE06": {"s": 0.002, "p": 0.001}, "isotropic_a_MHz": {"HSE06": -18.5, "DD-PBE0": -17.9, "r²SCAN": -17.3, "PBEsol": -18.3, "PBEsol on the mesh": -15.2}, "axial_b_MHz": {"HSE06": -0.33, "DD-PBE0": -0.32, "r²SCAN": -0.38, "PBEsol": -0.27, "PBEsol on the mesh": -0.21}, "principal_values_in_HSE06_MHz": [-19.2, -18.3, -18.1], "axis_of_b_in_HSE06": "0.83 -0.47 -0.31"}, {"nucleus": "²⁹Si", "count": 6, "place_Å": "2.71 5.45 2.76", "from_the_nearest_atom_with_the_most_spin_Å": 3.68, "neighbours": "4 Si at 2.35 to 2.36 Å", "spin_on_each_atom": {"HSE06": 0.012, "DD-PBE0": 0.011, "r²SCAN": 0.011, "PBEsol": 0.011, "PBEsol on the mesh": 0.009}, "spin_in_its_sphere_in_HSE06": {"s": 0.001, "p": 0.001, "d": 0.001}, "isotropic_a_MHz": {"HSE06": -12.8, "DD-PBE0": -12.3, "r²SCAN": -12.8, "PBEsol": -11.0, "PBEsol on the mesh": -8.55}, "axial_b_MHz": {"HSE06": -0.59, "DD-PBE0": -0.55, "r²SCAN": -0.68, "PBEsol": -0.47, "PBEsol on the mesh": -0.22}, "principal_values_in_HSE06_MHz": [-14.0, -12.6, -11.9], "axis_of_b_in_HSE06": "0.91 -0.20 0.37"}], "agreement_between_methods": {"about": "Each is against HSE06. The overlap is 1 − Σ|s − s′|/Σ(|s| + |s′|) over all atoms, and is 1 where their spins are the same. The counts and the mean are over the shells above that have a principal value of 5 MHz or more in HSE06, and the mean is of the changes' sizes, in the principal value whose axis lies nearest to that of HSE06's largest.", "DD-PBE0": {"overlap_of_the_atoms'_spins": 0.98, "shells_with_the_same_sign_of_a": "8 of 8", "same_strongest_shell": true, "mean_change_in_the_largest_principal_value_percent": 4}, "r²SCAN": {"overlap_of_the_atoms'_spins": 0.98, "shells_with_the_same_sign_of_a": "8 of 8", "same_strongest_shell": true, "mean_change_in_the_largest_principal_value_percent": 7}, "PBEsol": {"overlap_of_the_atoms'_spins": 0.95, "shells_with_the_same_sign_of_a": "8 of 8", "same_strongest_shell": true, "mean_change_in_the_largest_principal_value_percent": 11}}, "host_crystal": {"space_group": "Fd-3m", "primitive_cell_Å": ["0.0000 2.7221 -2.7221", "-2.7221 -2.7221 0.0000", "0.0000 2.7221 2.7221"], "supercell_matrix": [[-3, -6, -3], [-3, 0, 3], [-3, 0, -3]], "nearest_image_Å": 16.3}, "run_times": ["a rough start in PBEsol or PBEsol+U, an HSE06 relaxation, and the couplings in HSE06 and then in the three other methods, and in PBEsol on a mesh, in VASP (217 atoms): 6,231 s on 32 vCPUs (Intel Xeon)."]}